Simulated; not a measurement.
{"formula": "La3GaSi2", "space_group": "Pnma", "property": "electric field gradients and quadrupole couplings", "method": {"name": "r²SCAN", "program": "dft", "known_error": "In our tests on 74 crystals, none a known magnet or with a U, 83 quadrupole couplings lay typically 10% from the measured ones, but small ones can be far off, and in four salts with nearly degenerate d orbitals Fe's Mössbauer splittings were mostly 1.6 to 3 times too large."}, "notes": ["The gradients are for atoms at rest. Vzz is the tensor's principal value of largest size. A coupling is the size of eQVzz/h, for the isotope's tabulated quadrupole moment Q (Stone, IAEA, INDC(NDS)-0833, 2021). A site's number counts its element's sites in the structure's order.", "The gradients are those of the magnetic state, whose order, uneven filling of the orbitals or slight distortion can give a site a gradient or an asymmetry that the structure's symmetry forbids. Where it makes a site's atoms differ, the largest is given. An NQR line leaves out the hyperfine field of that order, which would split it.", "The remaining notes are on the crystal's structure and ground state.", "r²SCAN can give a metal moments that are too large, or that the real one lacks, and can choose the wrong order."], "caution": "Some of these results are doubtful; see the notes after them.", "structure": {"cell": {"a": 12.257, "b": 4.276, "c": 12.313}, "sites": [["La", "4c", 0.0625, 0.25, 0.1165], ["La", "4c", 0.1902, 0.25, 0.7997], ["La", "4c", 0.3813, 0.25, 0.0616], ["Ga", "4c", 0.1395, 0.25, 0.3621], ["Si", "4c", 0.302, 0.25, 0.4887], ["Si", "4c", 0.4637, 0.25, 0.819]], "relaxed_in": "r²SCAN", "starting_structure": "a calculated one from the Alexandria database"}, "values": {"sites": {"La1": {"Vzz_1e21_V_per_m2": 4.57, "asymmetry": 0.49, "isotope": "139La", "quadrupole_coupling_size_MHz": 22.8, "highest_NQR_line_MHz": 4.76}, "La2": {"Vzz_1e21_V_per_m2": 6.44, "asymmetry": 0.66, "isotope": "139La", "quadrupole_coupling_size_MHz": 32.1, "highest_NQR_line_MHz": 6.56}, "La3": {"Vzz_1e21_V_per_m2": 13.3, "asymmetry": 0.27, "isotope": "139La", "quadrupole_coupling_size_MHz": 66.5, "highest_NQR_line_MHz": 14.1}, "Ga": {"Vzz_1e21_V_per_m2": -4.07, "asymmetry": 0.1, "Vzz_axis": "at 85° to its shortest bond (to Si)", "isotope": "69Ga", "quadrupole_coupling_size_MHz": 16.8, "highest_NQR_line_MHz": 8.43}, "Si1": {"Vzz_1e21_V_per_m2": -2.76, "asymmetry": 0.91}, "Si2": {"Vzz_1e21_V_per_m2": 3.09, "asymmetry": 0.57}}}, "ground_state": {"method": "r²SCAN", "program": "dft", "energy_above_hull_meV_per_atom": 59, "magnetic_order": "antiferromagnetic"}, "notes_on_the_results": {"notes": ["Among the atoms of Ga, Vzz lies along 2 different directions.", "By Löwdin's projections, Ga's p orbital along the axis of Vzz holds 0.91 electrons, and the two across it 0.71 each on average. These counts move charge from anions to cations, so they compare only between sites with like neighbours, and to about 0.03 electron. In our tests an imbalance of under 0.2 electron followed the gradient poorly.", "At La1, La2, La3, Si1 and Si2, a coarser mesh of k-points may change the gradient by up to a quarter, or by 0.04 × 10²¹ V/m² where it is small.", "Where the asymmetry is near 1, Vzz's sign and axis say little."]}, "run_times": {"this_property": ["r²SCAN single point with electric field gradients, 2 runs (24 atoms, spin-polarised): 2.0 min (144 k-points) and 2.9 min (288 k-points) on 16 vCPUs (AMD EPYC).", "r²SCAN single point (24 atoms, 144 k-points, spin-polarised): 4.1 min on 16 vCPUs (Intel Xeon).", "Together these used 2.4 vCPU-hours."]}}